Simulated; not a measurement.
{"formula": "Sc4TiN5", "space_group": "I4/mmm", "property": "relaxed structure and formation energy", "method": {"name": "r²SCAN", "program": "dft", "known_error": "On compounds other than oxides and halides in our tests, it missed measured formation enthalpies by 0.06 eV per atom and volumes by 1.6% on average. Its competing phases and elements may have used any of our builds. Put on one zero, their energies agreed within 0.13 meV per atom in nine of ten, but about one magnetic run in fifty ended in another state."}, "notes": ["A learned potential took the relaxation's first steps, and DFT finished it. No distortion of lower symmetry was looked for, except any that an order of spins or orbitals brings, so the crystal may be unstable against one.", "The hull is built from a list of measured and predicted phases of these elements, in the same method. Most of those were relaxed by a learned potential and then loosely by DFT, which in a few left the potential's cell as it was.", "In our tests the cohesive energies of 22 transition metals missed by 0.4 eV per atom on average, and a compound carries its elements' errors in proportion.", "The states at the Fermi level are averaged over about 0.1 eV.", "A label such as Sc1 counts that element's sites, in the structure's order.", "The formation energy is relative to hcp Sc (ferromagnetic in r²SCAN, unlike the real metal; the moments lower that metal by about 40 meV per Sc atom), ω-Ti (lower in r²SCAN than its usual form) and N₂ molecules.", "Our list of phases has no other structure of this formula, so none was compared."], "values": {"formation_energy_eV_per_atom": -2.122, "energy_above_hull_meV_per_atom": 15, "cohesive_energy_eV_per_atom": 6.6, "band_gap_eV": 0.0, "states_at_fermi_level_per_eV_per_atom": 0.15, "unenhanced_sommerfeld_coefficient_mJ_per_K2_per_mol_of_atoms": 0.36, "density_g_per_cm3": 4.52, "volume_Å3_per_atom": 10.94, "magnetic_order": "none", "dimensions_of_bonding": 3, "is_polar": false, "nearest_neighbours_Å": {"Ti–N": 2.11, "Sc–N": 2.17}, "neighbours": {"Sc1": "6 N (4 at 2.22, 1 at 2.25 and 1 at 2.31 Å) and 12 Sc (4 at 3.14 and 8 at 3.16 Å) [ScN₆ octahedron]", "Sc2": "6 N (1 at 2.17, 4 at 2.22 and 1 at 2.24 Å), 4 Ti at 3.10 Å and 8 Sc (4 at 3.14 and 4 at 3.16 Å) [ScN₆ octahedron]", "Ti": "6 N (2 at 2.11 and 4 at 2.22 Å), 8 Sc at 3.10 Å and 4 Ti at 3.14 Å [TiN₆ octahedron]", "N1": "2 Sc at 2.17 Å and 4 Ti at 2.22 Å", "N2": "1 Ti at 2.11 Å and 5 Sc (4 at 2.22 and 1 at 2.31 Å)", "N3": "6 Sc (4 at 2.22, 1 at 2.24 and 1 at 2.25 Å)"}, "lowest_mixture_of_other_formulas": [{"formula": "Sc5TiN6", "space_group": "C2/m", "share_of_atoms": 0.9, "formation_energy_eV_per_atom": -2.145, "structure_is_from": "Alexandria"}, {"formula": "ScTiN2", "space_group": "R-3m", "share_of_atoms": 0.1, "formation_energy_eV_per_atom": -2.065, "structure_is_from": "Alexandria"}], "energy_above_that_mixture_meV_per_atom": 15}, "structure": {"cell": {"a": 3.143, "c": 22.159}, "sites": [["Sc", "4e", 0, 0, 0.1994], ["Sc", "4e", 0, 0, 0.4021], ["Ti", "2a", 0, 0, 0], ["N", "2b", 0, 0, 0.5], ["N", "4e", 0, 0, 0.0952], ["N", "4e", 0, 0, 0.3009]], "relaxed_in": "r²SCAN", "before_relaxation": {"source": "a calculated one from the Alexandria database", "space_group": "I4/mmm", "cell": {"a": 3.157, "c": 22.251}, "sites": [["Sc", "4e", 0, 0, 0.1994], ["Sc", "4e", 0, 0, 0.4022], ["Ti", "2a", 0, 0, 0], ["N", "2b", 0, 0, 0.5], ["N", "4e", 0, 0, 0.0953], ["N", "4e", 0, 0, 0.3009]]}}, "notes_on_the_results": {"notes": ["Through its 6 N, Sc1 shares edges with 12 Sc, and corners with 5 Sc (Sc–N–Sc 180°) and 1 Ti. Through its 6 N, Sc2 shares edges with 8 Sc and 4 Ti, and corners with 6 Sc (Sc–N–Sc 177 to 180°). Through its 6 N, Ti shares edges with 8 Sc and 4 Ti, and corners with 2 Sc and 4 Ti (Ti–N–Ti 180°).", "The relaxed crystal is itself among the listed phases, one from Alexandria.", "No lower state came from starting with parallel or opposed spins."]}, "run_times": {"relaxation_and_ground_state": ["The learned potential PET-MAD, first guess at the structure, which DFT may not use (10 atoms): 12 s on 4 vCPUs (Intel Xeon).", "r²SCAN single point, 7 runs: from 5 s (10 atoms, 81 k-points, spin-polarised) to 72 s (20 atoms, 196 k-points, spin-polarised, light settings) on 4 vCPUs, summing to 2.2 min.", "r²SCAN single point, 2 runs (spin-polarised, light settings): 6 s (10 atoms, 288 k-points) and 6 s (20 atoms, 144 k-points) on 16 vCPUs (AMD EPYC).", "r²SCAN single point (10 atoms, 1,024 k-points): 3 s on one H100 GPU.", "r²SCAN relaxation (10 atoms, 400 k-points, 6 steps): 24 s on 4 vCPUs (Intel Xeon Platinum 8488C).", "r²SCAN single point with band energies (10 atoms, 400 k-points, bands at 198 k-points): 30 s on 4 vCPUs (Intel Xeon Platinum 8259CL).", "Together these used 16 vCPU-minutes and 3 s of an H100."]}}